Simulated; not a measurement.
{"series": "A free film of rutile (P4₂/mnm) TiO2 with (110) faces, 4 layers of cations thick, in a 2×1 cell, at its crystal's own lattice, with n × (H2O taken up) on each face of the cell", "what_changes": "the number n", "about": "These values are gathered from the members' own records, and the series may have further members that aren't given here. A pair of members is compared in the methods that have both. The methods disagree on it if two put it in opposite orders, each by more than any stated margin, and it's otherwise too close to tell if one is within that margin. Signs are counted likewise. A percentage is null where the mean size is within the margin. Agreement between methods doesn't show that they're right.", "quantities": [{"quantity": "the mean surface energy of its two faces, against free H2O at 0 K, in J/m²", "methods_and_checks": ["Single points, in VASP unless another code is named, on r²SCAN+rVV10 structures that the learned potential PET-MAD searched, at 0 K with static nuclei. One-shot HSE06 is HSE06's energy and levels on r²SCAN+rVV10's orbitals, without self-consistency. r²SCAN+rVV10's adsorption energies of water, with no vibrations, against 10 heats measured on oxides' powders: 39% off on average (our mark is 25%), and 10 are too large in size; the changes between them are 59% off (mark 50%), and 26 of 33 go the right way. This missed our marks. r²SCAN+rVV10's adsorption energies of water and ammonia, with no vibrations, against 6 from thermal desorption off single faces of TiO2 and MgO: 24% off on average (our mark is 25%), and 5 are too large in size; the changes between them are 40% off (mark 50%), and 6 of 6 go the right way. This met our marks. r²SCAN+rVV10's surface energies with water, against 7 measured on powders: 62% off on average (our mark is 25%), and 0 are too large in size; the changes between them are 92% off (mark 50%), and 13 of 17 go the right way. This missed our marks. A search with twice the effort, from another seed, found a lower form, by over 0.02 J/m², in 3 of 34 films with an ending or moved ions that keep their phase. The largest gain was 0.09 J/m², or 8% of their mean surface energy. The records give the forms so found, but a film with no such start may have missed as much."], "members": [{"member": "n = 1", "r²SCAN+rVV10": 0.411, "r²SCAN": 0.24, "PBEsol": 0.175, "LDA": 0.27, "one-shot HSE06": 0.183, "HSE06": 0.192}, {"member": "n = 2", "r²SCAN+rVV10": -0.123, "r²SCAN": -0.219, "PBEsol": -0.294, "LDA": -0.389, "one-shot HSE06": -0.182}, {"member": "n = 4", "note": "Some of its molecules are on no cation, and its levels depend on how those are turned, so they aren't compared.", "r²SCAN+rVV10": -0.778, "r²SCAN": -0.784, "PBEsol": -0.902, "LDA": -1.257, "one-shot HSE06": -0.663}, {"member": "n = 5", "note": "Some of its molecules are on no cation, and its levels depend on how those are turned, so they aren't compared.", "r²SCAN+rVV10": -1.058, "r²SCAN": -1.009, "PBEsol": -1.16, "LDA": -1.677, "one-shot HSE06": -0.821}], "agreement": {"margin": 0.02, "all methods": {"on_each_member's_sign": {"agree": 4, "disagree": 0}, "on_each_pair's_order": {"agree": 6, "disagree": 0}}, "r²SCAN against r²SCAN+rVV10": {"on_each_member's_sign": {"agree": 4, "disagree": 0}, "on_each_pair's_order": {"agree": 6, "disagree": 0}, "mean_difference": -0.056, "mean_absolute_difference_as_percent_of_the_mean_size": 13.6, "mean_absolute_difference_in_changes_between_members_as_percent_of_their_mean_size": 14.8}, "PBEsol against r²SCAN+rVV10": {"on_each_member's_sign": {"agree": 4, "disagree": 0}, "on_each_pair's_order": {"agree": 6, "disagree": 0}, "mean_difference": -0.158, "mean_absolute_difference_as_percent_of_the_mean_size": 26.7, "mean_absolute_difference_in_changes_between_members_as_percent_of_their_mean_size": 8.9}, "LDA against r²SCAN+rVV10": {"on_each_member's_sign": {"agree": 4, "disagree": 0}, "on_each_pair's_order": {"agree": 6, "disagree": 0}, "mean_difference": -0.376, "mean_absolute_difference_as_percent_of_the_mean_size": 63.5, "mean_absolute_difference_in_changes_between_members_as_percent_of_their_mean_size": 32.5}, "one-shot HSE06 against r²SCAN+rVV10": {"on_each_member's_sign": {"agree": 4, "disagree": 0}, "on_each_pair's_order": {"agree": 6, "disagree": 0}, "mean_difference": 0.0163, "mean_absolute_difference_as_percent_of_the_mean_size": 27.0, "mean_absolute_difference_in_changes_between_members_as_percent_of_their_mean_size": 31.0}}}, {"quantity": "the film's energy over the compound's usual crystal, against free H2O at 0 K, in meV per cation", "methods_and_checks": ["Single points, in VASP unless another code is named, on r²SCAN+rVV10 structures that the learned potential PET-MAD searched, at 0 K with static nuclei. One-shot HSE06 is HSE06's energy and levels on r²SCAN+rVV10's orbitals, without self-consistency. r²SCAN+rVV10's adsorption energies of water, with no vibrations, against 10 heats measured on oxides' powders: 39% off on average (our mark is 25%), and 10 are too large in size; the changes between them are 59% off (mark 50%), and 26 of 33 go the right way. This missed our marks. r²SCAN+rVV10's adsorption energies of water and ammonia, with no vibrations, against 6 from thermal desorption off single faces of TiO2 and MgO: 24% off on average (our mark is 25%), and 5 are too large in size; the changes between them are 40% off (mark 50%), and 6 of 6 go the right way. This met our marks. r²SCAN+rVV10's surface energies with water, against 7 measured on powders: 62% off on average (our mark is 25%), and 0 are too large in size; the changes between them are 92% off (mark 50%), and 13 of 17 go the right way. This missed our marks. A search with twice the effort, from another seed, found a lower form, by over 0.02 J/m², in 3 of 34 films with an ending or moved ions that keep their phase. The largest gain was 0.09 J/m², or 8% of their mean surface energy. The records give the forms so found, but a film with no such start may have missed as much."], "members": [{"member": "n = 1", "r²SCAN+rVV10": 122.7, "r²SCAN": 71.6, "PBEsol": 52.3, "LDA": 80.7, "one-shot HSE06": 54.5, "HSE06": 57.2}, {"member": "n = 2", "r²SCAN+rVV10": -36.8, "r²SCAN": -65.4, "PBEsol": -87.8, "LDA": -116.2, "one-shot HSE06": -54.3}, {"member": "n = 4", "note": "Some of its molecules are on no cation, and its levels depend on how those are turned, so they aren't compared.", "r²SCAN+rVV10": -232.2, "r²SCAN": -233.9, "PBEsol": -269.1, "LDA": -375.1, "one-shot HSE06": -197.9}, {"member": "n = 5", "note": "Some of its molecules are on no cation, and its levels depend on how those are turned, so they aren't compared.", "r²SCAN+rVV10": -315.9, "r²SCAN": -301.0, "PBEsol": -346.3, "LDA": -500.4, "one-shot HSE06": -244.9}], "agreement": {"margin": 3.0, "all methods": {"on_each_member's_sign": {"agree": 4, "disagree": 0}, "on_each_pair's_order": {"agree": 6, "disagree": 0}}, "r²SCAN against r²SCAN+rVV10": {"on_each_member's_sign": {"agree": 4, "disagree": 0}, "on_each_pair's_order": {"agree": 6, "disagree": 0}, "mean_difference": -16.6, "mean_absolute_difference_as_percent_of_the_mean_size": 13.6, "mean_absolute_difference_in_changes_between_members_as_percent_of_their_mean_size": 14.9}, "PBEsol against r²SCAN+rVV10": {"on_each_member's_sign": {"agree": 4, "disagree": 0}, "on_each_pair's_order": {"agree": 6, "disagree": 0}, "mean_difference": -47.2, "mean_absolute_difference_as_percent_of_the_mean_size": 26.7, "mean_absolute_difference_in_changes_between_members_as_percent_of_their_mean_size": 8.9}, "LDA against r²SCAN+rVV10": {"on_each_member's_sign": {"agree": 4, "disagree": 0}, "on_each_pair's_order": {"agree": 6, "disagree": 0}, "mean_difference": -112.0, "mean_absolute_difference_as_percent_of_the_mean_size": 63.4, "mean_absolute_difference_in_changes_between_members_as_percent_of_their_mean_size": 32.5}, "one-shot HSE06 against r²SCAN+rVV10": {"on_each_member's_sign": {"agree": 4, "disagree": 0}, "on_each_pair's_order": {"agree": 6, "disagree": 0}, "mean_difference": 4.9, "mean_absolute_difference_as_percent_of_the_mean_size": 27.0, "mean_absolute_difference_in_changes_between_members_as_percent_of_their_mean_size": 31.1}}}, {"quantity": "the film's gap, in eV", "methods_and_checks": ["Single points, in VASP unless another code is named, on r²SCAN+rVV10 structures that the learned potential PET-MAD searched, at 0 K with static nuclei. One-shot HSE06 is HSE06's energy and levels on r²SCAN+rVV10's orbitals, without self-consistency. The crystals' ionisation energies in HSE06, one-shot or self-consistent, against 9 from photoemission on oxides and GaN: 7% off on average (our mark is 10%), and 3 are too large in size; the changes between them are 71% off (mark 50%), and 24 of 27 go the right way. This missed our marks. A search with twice the effort, from another seed, found a lower form, by over 0.02 J/m², in 3 of 34 films with an ending or moved ions that keep their phase. The largest gain was 0.09 J/m², or 8% of their mean surface energy. The records give the forms so found, but a film with no such start may have missed as much. With hydrogen on the faces, the levels depend on which of several nearly tied arrangements is lowest. In 33 of our first 94 watered films with several forms, those within 0.1 eV of each other differed by over 0.5 eV in the vacuum's step, and by up to 1.9 eV, or 30% of an ionisation energy. One-shot gaps are wider than self-consistent ones by 10% in TiO2, 32% in CeO2, and within 5% of them in our other compounds that had both."], "members": [{"member": "n = 1", "r²SCAN+rVV10": 2.47, "one-shot HSE06": 4.07, "HSE06": 3.65}, {"member": "n = 2", "r²SCAN+rVV10": 2.47, "one-shot HSE06": 4.07}, {"member": "n = 4", "note": "Some of its molecules are on no cation, and its levels depend on how those are turned, so they aren't compared."}, {"member": "n = 5", "note": "Some of its molecules are on no cation, and its levels depend on how those are turned, so they aren't compared."}], "agreement": {"margin": 0.05, "all methods": {"on_each_member's_sign": {"agree": 2, "disagree": 0}, "on_each_pair's_order": {"agree": 0, "disagree": 0, "too_close_to_tell": 1}}, "one-shot HSE06 against r²SCAN+rVV10": {"on_each_member's_sign": {"agree": 2, "disagree": 0}, "on_each_pair's_order": {"agree": 0, "disagree": 0, "too_close_to_tell": 1}, "mean_difference": 1.6, "mean_absolute_difference_as_percent_of_the_mean_size": 64.8, "mean_absolute_difference_in_changes_between_members_as_percent_of_their_mean_size": null}}}, {"quantity": "the crystal's ionisation energy through the film's faces, as their mean, in eV", "methods_and_checks": ["Single points, in VASP unless another code is named, on r²SCAN+rVV10 structures that the learned potential PET-MAD searched, at 0 K with static nuclei. One-shot HSE06 is HSE06's energy and levels on r²SCAN+rVV10's orbitals, without self-consistency. The crystals' ionisation energies in HSE06, one-shot or self-consistent, against 9 from photoemission on oxides and GaN: 7% off on average (our mark is 10%), and 3 are too large in size; the changes between them are 71% off (mark 50%), and 24 of 27 go the right way. This missed our marks. A search with twice the effort, from another seed, found a lower form, by over 0.02 J/m², in 3 of 34 films with an ending or moved ions that keep their phase. The largest gain was 0.09 J/m², or 8% of their mean surface energy. The records give the forms so found, but a film with no such start may have missed as much. With hydrogen on the faces, the levels depend on which of several nearly tied arrangements is lowest. In 33 of our first 94 watered films with several forms, those within 0.1 eV of each other differed by over 0.5 eV in the vacuum's step, and by up to 1.9 eV, or 30% of an ionisation energy. One-shot gaps are wider than self-consistent ones by 10% in TiO2, 32% in CeO2, and within 5% of them in our other compounds that had both."], "members": [{"member": "n = 1", "r²SCAN+rVV10": 6.35, "one-shot HSE06": 7.03, "HSE06": 7.07}, {"member": "n = 2", "r²SCAN+rVV10": 6.18, "one-shot HSE06": 6.86}, {"member": "n = 4", "note": "Some of its molecules are on no cation, and its levels depend on how those are turned, so they aren't compared."}, {"member": "n = 5", "note": "Some of its molecules are on no cation, and its levels depend on how those are turned, so they aren't compared."}], "agreement": {"margin": 0.05, "all methods": {"on_each_member's_sign": {"agree": 2, "disagree": 0}, "on_each_pair's_order": {"agree": 1, "disagree": 0}}, "one-shot HSE06 against r²SCAN+rVV10": {"on_each_member's_sign": {"agree": 2, "disagree": 0}, "on_each_pair's_order": {"agree": 1, "disagree": 0}, "mean_difference": 0.68, "mean_absolute_difference_as_percent_of_the_mean_size": 10.9, "mean_absolute_difference_in_changes_between_members_as_percent_of_their_mean_size": 0.0}}}, {"quantity": "the energy of the change from the bare film, against free H2O at 0 K, in eV for each (H2O taken up)", "methods_and_checks": ["Single points, in VASP unless another code is named, on r²SCAN+rVV10 structures that the learned potential PET-MAD searched, at 0 K with static nuclei. One-shot HSE06 is HSE06's energy and levels on r²SCAN+rVV10's orbitals, without self-consistency. r²SCAN+rVV10's adsorption energies of water, with no vibrations, against 10 heats measured on oxides' powders: 39% off on average (our mark is 25%), and 10 are too large in size; the changes between them are 59% off (mark 50%), and 26 of 33 go the right way. This missed our marks. r²SCAN+rVV10's adsorption energies of water and ammonia, with no vibrations, against 6 from thermal desorption off single faces of TiO2 and MgO: 24% off on average (our mark is 25%), and 5 are too large in size; the changes between them are 40% off (mark 50%), and 6 of 6 go the right way. This met our marks. r²SCAN+rVV10's surface energies with water, against 7 measured on powders: 62% off on average (our mark is 25%), and 0 are too large in size; the changes between them are 92% off (mark 50%), and 13 of 17 go the right way. This missed our marks. A search with twice the effort, from another seed, found a lower form, by over 0.02 J/m², in 3 of 34 films with an ending or moved ions that keep their phase. The largest gain was 0.09 J/m², or 8% of their mean surface energy. The records give the forms so found, but a film with no such start may have missed as much."], "members": [{"member": "n = 1", "r²SCAN+rVV10": -1.009, "r²SCAN": -0.854, "PBEsol": -0.832, "LDA": -1.195, "one-shot HSE06": -0.669, "HSE06": -0.683}, {"member": "n = 2", "r²SCAN+rVV10": -1.143, "r²SCAN": -0.975, "PBEsol": -0.976, "LDA": -1.385, "one-shot HSE06": -0.77}, {"member": "n = 4", "note": "Some of its molecules are on no cation, and its levels depend on how those are turned, so they aren't compared.", "r²SCAN+rVV10": -0.962, "r²SCAN": -0.824, "PBEsol": -0.851, "LDA": -1.21, "one-shot HSE06": -0.672}, {"member": "n = 5", "note": "Some of its molecules are on no cation, and its levels depend on how those are turned, so they aren't compared.", "r²SCAN+rVV10": -0.904, "r²SCAN": -0.767, "PBEsol": -0.804, "LDA": -1.169, "one-shot HSE06": -0.613}], "agreement": {"margin": 0.03, "all methods": {"on_each_member's_sign": {"agree": 4, "disagree": 0}, "on_each_pair's_order": {"agree": 4, "disagree": 0, "too_close_to_tell": 2}}, "r²SCAN against r²SCAN+rVV10": {"on_each_member's_sign": {"agree": 4, "disagree": 0}, "on_each_pair's_order": {"agree": 5, "disagree": 0, "too_close_to_tell": 1}, "mean_difference": 0.149, "mean_absolute_difference_as_percent_of_the_mean_size": 14.9, "mean_absolute_difference_in_changes_between_members_as_percent_of_their_mean_size": 14.4}, "PBEsol against r²SCAN+rVV10": {"on_each_member's_sign": {"agree": 4, "disagree": 0}, "on_each_pair's_order": {"agree": 4, "disagree": 0, "too_close_to_tell": 2}, "mean_difference": 0.139, "mean_absolute_difference_as_percent_of_the_mean_size": 13.8, "mean_absolute_difference_in_changes_between_members_as_percent_of_their_mean_size": 37.6}, "LDA against r²SCAN+rVV10": {"on_each_member's_sign": {"agree": 4, "disagree": 0}, "on_each_pair's_order": {"agree": 4, "disagree": 0, "too_close_to_tell": 2}, "mean_difference": -0.235, "mean_absolute_difference_as_percent_of_the_mean_size": 23.4, "mean_absolute_difference_in_changes_between_members_as_percent_of_their_mean_size": 31.8}, "one-shot HSE06 against r²SCAN+rVV10": {"on_each_member's_sign": {"agree": 4, "disagree": 0}, "on_each_pair's_order": {"agree": 5, "disagree": 0, "too_close_to_tell": 1}, "mean_difference": 0.323, "mean_absolute_difference_as_percent_of_the_mean_size": 32.2, "mean_absolute_difference_in_changes_between_members_as_percent_of_their_mean_size": 39.0}}}, {"quantity": "the mean surface stress, in N/m", "methods_and_checks": ["Single points, in VASP unless another code is named, on r²SCAN+rVV10 structures that the learned potential PET-MAD searched, at 0 K with static nuclei. One-shot HSE06 is HSE06's energy and levels on r²SCAN+rVV10's orbitals, without self-consistency. It hasn't been checked against measurements. A search with twice the effort, from another seed, found a lower form, by over 0.02 J/m², in 3 of 34 films with an ending or moved ions that keep their phase. The largest gain was 0.09 J/m², or 8% of their mean surface energy. The records give the forms so found, but a film with no such start may have missed as much."], "members": [{"member": "n = 1", "r²SCAN+rVV10": 1.58}, {"member": "n = 2", "r²SCAN+rVV10": 1.4}, {"member": "n = 4", "note": "Some of its molecules are on no cation, and its levels depend on how those are turned, so they aren't compared.", "r²SCAN+rVV10": 0.85}, {"member": "n = 5", "note": "Some of its molecules are on no cation, and its levels depend on how those are turned, so they aren't compared.", "r²SCAN+rVV10": 0.4}]}]}